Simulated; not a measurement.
{"formula": "CrRh3Ir6", "space_group": "P2_1/m", "property": "relaxed structure and formation energy", "method": {"name": "r²SCAN", "program": "dft", "known_error": "On magnetic metals in our tests, it missed measured formation enthalpies by 0.08 eV per atom and volumes by 2% on average. Its competing phases and elements may have used any of our builds. Put on one zero, their energies agreed within 0.13 meV per atom in nine of ten, but about one magnetic run in fifty ended in another state."}, "notes": ["A learned potential took the relaxation's first steps, and DFT finished it. No distortion of lower symmetry was looked for, except any that an order of spins or orbitals brings, so the crystal may be unstable against one.", "The values with spin–orbit coupling rest on a further run, with no atom moved and the spins started along c. All the others leave it out.", "The hull is built from a list of measured and predicted phases of these elements, in the same method. Most of those were relaxed by a learned potential and then loosely by DFT, which in a few left the potential's cell as it was.", "In our tests the cohesive energies of 22 transition metals missed by 0.4 eV per atom on average, and a compound carries its elements' errors in proportion.", "The states at the Fermi level are averaged over about 0.1 eV.", "A label such as Rh1 counts that element's sites, in the structure's order.", "The formation energy is relative to antiferromagnetic bcc Cr, fcc Rh and fcc Ir.", "Our list of phases has no other structure of this formula, so none was compared.", "r²SCAN puts the magnetic metals Cr, Fe and Co too low in energy beside many of their compounds, so one that has been made can seem unstable, most of all where that element is among its competing phases. In our tests, the formation energies of CoSb, Co₂P, Zr₂Co, HfCo₂, FeGe, FeSi and Cr₃Si lay about 0.1 to 0.2 eV per atom above measured ones, but those of Pt's alloys with Cr or Fe (CrPt₃, FePt, FePt₃ and Fe₃Pt) lay about as far below.", "r²SCAN can give a metal moments that are too large, or that the real one lacks, and can choose the wrong order."], "structure": {"cell": {"a": 8.525, "b": 3.817, "c": 8.537, "beta": 90.07}, "sites": [["Cr", "2e", 0.0526, 0.25, 0.3973], ["Rh", "2e", 0.25, 0.25, 0.0011], ["Rh", "2e", 0.4492, 0.25, 0.5998], ["Rh", "2e", 0.6515, 0.25, 0.2002], ["Ir", "2e", 0.1441, 0.25, 0.6945], ["Ir", "2e", 0.3481, 0.25, 0.3019], ["Ir", "2e", 0.5484, 0.25, 0.8987], ["Ir", "2e", 0.7591, 0.25, 0.5003], ["Ir", "2e", 0.8507, 0.25, 0.7964], ["Ir", "2e", 0.9514, 0.25, 0.1024]], "relaxed_in": "r²SCAN", "before_relaxation": {"source": "a calculated one from the Alexandria database", "space_group": "P2_1/m", "cell": {"a": 8.582, "b": 3.836, "c": 8.6, "beta": 90.15}, "sites": [["Cr", "2e", 0.0534, 0.25, 0.3951], ["Rh", "2e", 0.2504, 0.25, 0.0002], ["Rh", "2e", 0.4487, 0.25, 0.5997], ["Rh", "2e", 0.6519, 0.25, 0.2007], ["Ir", "2e", 0.14, 0.25, 0.6909], ["Ir", "2e", 0.3467, 0.25, 0.3026], ["Ir", "2e", 0.5491, 0.25, 0.8987], ["Ir", "2e", 0.7644, 0.25, 0.5009], ["Ir", "2e", 0.852, 0.25, 0.7926], ["Ir", "2e", 0.9528, 0.25, 0.1036]]}}, "values": {"formation_energy_eV_per_atom": -0.084, "energy_above_hull_meV_per_atom": 32, "cohesive_energy_eV_per_atom": 6.34, "band_gap_eV": 0.0, "states_at_fermi_level_per_eV_per_atom": 0.9, "unenhanced_sommerfeld_coefficient_mJ_per_K2_per_mol_of_atoms": 2.13, "density_g_per_cm3": 18.1, "volume_Å3_per_atom": 13.89, "magnetic_order": "antiferromagnetic", "kind_of_order_is_decided_in_this_method": true, "net_moment_μB_per_formula_unit": 0.0, "formation_energy_with_spin_orbit_eV_per_atom": -0.094, "band_gap_with_spin_orbit_eV": 0.0, "states_at_fermi_level_with_spin_orbit_per_eV_per_atom": 0.92, "dimensions_of_bonding": 3, "is_polar": false, "nearest_neighbours_Å": {"Cr–Ir": 2.64, "Ir–Ir": 2.64, "Rh–Ir": 2.68}, "neighbours": {"Cr": "10 Ir (2 at 2.64, 3 at 2.65 and 5 at 2.66 Å) and 2 Cr at 2.74 Å [cuboctahedron]", "Rh1": "10 Ir at 2.69 to 2.77 Å and 2 Rh at 2.70 Å [cuboctahedron]", "Rh2 and Rh3": "8 Ir at 2.68 to 2.78 Å and 4 Rh at 2.70 Å [cuboctahedron]", "Ir1 and Ir4": "5 Ir at 2.64 to 2.71 Å, 3 Cr at 2.64 to 2.66 Å and 4 Rh at 2.72 to 2.78 Å [cuboctahedron]", "Ir2": "1 Cr at 2.65 Å, 5 Rh at 2.68 to 2.73 Å and 6 Ir (2 at 2.69 and 4 at 2.71 Å) [cuboctahedron]", "Ir3": "7 Rh (4 at 2.69, 2 at 2.71 and 1 at 2.72 Å) and 5 Ir (4 at 2.71 and 1 at 2.72 Å) [cuboctahedron]", "Ir5": "8 Ir at 2.64 to 2.75 Å, 2 Cr at 2.66 Å and 2 Rh at 2.71 Å [cuboctahedron]", "Ir6": "1 Cr at 2.66 Å, 7 Ir at 2.69 to 2.75 Å and 4 Rh (2 at 2.69 and 2 at 2.71 Å) [cuboctahedron]"}, "shortest_distances_of_other_pairs_Å": {"Cr–Rh": 3.78}, "lowest_mixture_of_other_formulas": [{"formula": "Rh4Ir5", "space_group": "I4/mmm", "share_of_atoms": 0.45, "formation_energy_eV_per_atom": -0.028, "structure_is_from": "OQMD"}, {"formula": "CrIr3", "space_group": "Pm-3m", "share_of_atoms": 0.4, "formation_energy_eV_per_atom": -0.249, "structure_is_from": "the Materials Project"}, {"formula": "Rh2Ir", "space_group": "Immm", "share_of_atoms": 0.15, "formation_energy_eV_per_atom": -0.025, "structure_is_from": "Alexandria"}], "energy_above_that_mixture_meV_per_atom": 32}, "run_times": {"relaxation_and_ground_state": ["The learned potential PET-OMat, first guess at the structure, which DFT may not use (20 atoms): 9 s on 4 vCPUs (AMD EPYC).", "r²SCAN single point (20 atoms, 36 k-points, spin-polarised): 58 s on 4 vCPUs (Intel Xeon).", "r²SCAN single point, 17 runs: from 5 s (20 atoms, 108 k-points, light settings) to 2.3 min (40 atoms, 54 k-points, spin-polarised, light settings) on 16 vCPUs, summing to 19 min.", "r²SCAN relaxation, 2 runs (spin-polarised): 37 s (40 atoms, 80 k-points, 5 steps) and 80 s (20 atoms, 126 k-points, 6 steps) on 16 vCPUs.", "r²SCAN single point, 2 runs (20 atoms, spin-polarised, light settings): 22 s (108 k-points) and 28 s (96 k-points) on 16 vCPUs (AMD EPYC).", "r²SCAN single point with band energies (40 atoms, 144 k-points, bands at 128 k-points, spin-polarised): 1.7 min on 16 vCPUs (AMD EPYC).", "r²SCAN single point with density of states (40 atoms, 32 k-points, 256-point k-mesh for the density of states, spin-polarised): 2.2 min on 16 vCPUs (Intel Xeon).", "r²SCAN+SOC single point with density of states (40 atoms, 32 k-points, 256-point k-mesh for the density of states): 12 min on 16 vCPUs (Intel Xeon).", "Together these used 10 vCPU-hours."]}}